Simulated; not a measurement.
{"material": "TiPt₃ on N-terminated diamond(001)", "family": "contacts to diamond", "design": {"semiconductor": "diamond", "face": "(001)", "contact": "TiPt3", "termination": "N"}, "name": "TiPt₃ on N-terminated diamond(001)", "semiconductor": "diamond", "semiconductor_face": "(001)", "contact": "TiPt3", "contact_structure": "relaxed from COD 1539263", "contact_space_group": "Pm-3m", "spin": "none, so any magnetic order is left out", "terminating_element": "N", "segregated_element": null, "method": "Periodic cells of alternating semiconductor and contact, each with two interfaces and its own orientation of the contact, which takes the strain. The learned potential PET-MAD chose each cell's endings and arrangement. Our DFT code then relaxed all but the semiconductor's middle in r²SCAN (PAW, 480 eV). A barrier joins r²SCAN's Fermi level to the bulk's HSE06 band edges through the electrostatic potential in that middle, with spin–orbit coupling in the valence edge. It and the interface energy are means of the cell's two interfaces. The interface energy is against the bulk semiconductor and the strained contact, whose strain energy is the learned potential's, at the chemical potentials given, which are in the middle of any range that is left free, and against the pure element for any added atoms. That with no reservoir has each cell at the potentials that favour it least, of those that the two crystals allow. A relaxation has settled once its forces are under 0.12 eV/Å and the next step promises under 0.03 eV, or once they are under 0.35 eV/Å and two steps have gained under 0.03 eV.", "check_against_measurements": {"summary": "This method failed its comparison with measurements on such contacts. Against published hole barriers of 38 contacts on bare or terminated diamond, it was 0.62 eV off (root mean square), and 0.31 eV too high on average. The difference between two contacts or terminations was 0.66 eV off, which ties with the 0.67 eV of predicting none. Compounds and interface energies are unchecked. That comparison came before terminated faces were made to keep their order, and a rerun of most of those cases was no better. The calculated gap is 5.30 eV, against a measured 5.47 (as quoted by Baumann and Nemanich, Journal of Applied Physics 83, 2072, 1998). So these values are this method's, and aren't known to be a real contact's.", "properties": {}}, "notes": ["with one cell, the barrier is that of the arrangement found, and another search could give a different one", "every interface is clean and at 0 K; the search lets the outer 3 to 4 Å of each crystal mix, which for a reactive metal can take up most or all of the contact, as that may be only 11 Å thick", "the search is short and can miss the lowest arrangement, and the barriers have no image lowering or band bending", "the k-mesh is shifted to leave out the zone's centre, so states at a band's very edge aren't sampled; a negative barrier means that the Fermi level lies in the band, and its size is rough", "VASP supplied the band edges' small steps from the k-mesh to the true extrema, and the spin–orbit shift", "each face has one terminating atom for each of its outer atoms, and the search favoured arrangements that keep that layer on it under the contact"], "electron_barrier_eV": 3.61, "hole_barrier_eV": 1.68, "hse06_band_gap_eV": 5.3, "interface_energy_J_per_m2": 3.31, "interface_energy_with_no_reservoir_J_per_m2": 3.93, "values_are": "means over the cells", "cells_without_a_result": 0, "barrier_standard_error_eV": 0.17, "barrier_standard_error_is": "from the 0.17 eV by which such a contact's cells usually scatter", "chemical_potentials_against_the_elements_eV": {"C": 0.0, "Ti": -1.84, "Pt": -0.61}, "cells": [{"contact_face": "(100)", "contact_strains_percent": [1.5, 1.5], "area_angstrom2": 31.7, "formula": "C85N10Pt20Ti8", "electron_barrier_eV": 3.61, "hole_barrier_eV": 1.68, "interface_energy_J_per_m2": 3.31, "k_mesh": [6, 6, 1], "largest_force_eV_per_angstrom": 0.275, "relaxation_settled": true, "thickest_mixed_layer_angstrom": 0.0, "contact_atoms": 28, "contact_atoms_over_3.6_angstrom_from_the_semiconductors": 20, "structure_from_the_learned_potential": {"lattice_angstrom": [[2.518, 5.035, 0.0], [-5.035, 2.518, 0.0], [-1.895, 0.457, 31.007]], "species": ["Pt", "Pt", "Pt", "Pt", "Pt", "Pt", "Ti", "Ti", "N", "N", "N", "N", "N", "C", "C", "C", "C", "C", "C", "C", "C", "C", "C", "C", "C", "C", "C", "C", "C", "C", "C", "C", "C", "C", "C", "C", "C", "C", "C", "C", "C", "C", "C", "C", "C", "C", "C", "C", "C", "C", "C", "C", "C", "C", "C", "C", "C", "C", "C", "C", "C", "C", "C", "C", "C", "C", "C", "C", "C", "C", "C", "C", "C", "C", "C", "C", "C", "C", "C", "C", "C", "C", "C", "C", "C", "C", "C", "C", "C", "C", "C", "C", "C", "C", "C", "C", "C", "C", "N", "N", "N", "N", "N", "Ti", "Ti", "Pt", "Pt", "Pt", "Pt", "Pt", "Pt", "Ti", "Ti", "Pt", "Pt", "Pt", "Pt", "Pt", "Pt", "Ti", "Ti", "Pt", "Pt"], "cartesian_positions_angstrom": [[-2.421, 1.98, -11.795], [0.075, 0.637, -11.73], [-1.162, 4.49, -11.602], [1.34, 3.211, -11.558], [-1.532, 6.395, -9.743], [-1.12, 1.491, -9.548], [-3.502, 3.982, -9.511], [-0.194, 4.14, -8.934], [-1.978, 4.87, -8.492], [-3.727, 2.544, -7.988], [1.354, 5.074, -7.923], [1.018, 2.576, -7.906], [-1.25, 2.624, -7.861], [-2.691, 5.062, -7.247], [-4.968, 2.54, -7.144], [-2.509, 2.533, -7.126], [0.175, 5.043, -7.094], [-0.065, 2.521, -7.01], [-2.497, 6.296, -6.276], [-2.539, 3.802, -6.263], [-2.509, 1.257, -6.247], [0.018, 3.811, -6.174], [0.006, 1.254, -6.18], [-1.248, 6.281, -5.372], [-1.266, 3.817, -5.348], [1.284, 3.772, -5.328], [-3.767, 3.771, -5.332], [-1.254, 1.25, -5.322], [-3.775, 2.511, -4.452], [-1.265, 5.042, -4.451], [-1.265, 2.53, -4.456], [-3.768, 5.029, -4.445], [1.259, 5.034, -4.435], [0.0, 5.036, -3.561], [-2.518, 2.518, -3.561], [-2.518, 5.036, -3.561], [0.0, 0.0, -3.561], [0.0, 2.518, -3.561], [0.0, 6.294, -2.67], [-2.518, 3.777, -2.67], [-2.518, 6.294, -2.67], [0.0, 1.259, -2.67], [0.0, 3.777, -2.67], [1.259, 3.777, -1.78], [-1.259, 1.259, -1.78], [-1.259, 3.777, -1.78], [-1.259, 6.294, -1.78], [-3.777, 3.777, -1.78], [1.259, 5.036, -0.89], [-1.259, 2.518, -0.89], [-1.259, 5.036, -0.89], [-3.777, 2.518, -0.89], [1.259, 2.518, -0.89], [-2.518, 5.036, 0.0], [0.0, 0.0, 0.0], [0.0, 2.518, 0.0], [0.0, 5.036, 0.0], [-2.518, 2.518, 0.0], [-2.518, 6.294, 0.89], [0.0, 1.259, 0.89], [0.0, 3.777, 0.89], [-2.518, 1.259, 0.89], [-2.518, 3.777, 0.89], [-1.259, 3.777, 1.78], [-1.259, 6.294, 1.78], [-3.777, 3.777, 1.78], [1.259, 3.777, 1.78], [-1.259, 1.259, 1.78], [-1.259, 5.036, 2.67], [-3.777, 2.518, 2.67], [1.259, 2.518, 2.67], [1.259, 5.036, 2.67], [-1.259, 2.518, 2.67], [0.0, 2.518, 3.561], [0.0, 5.036, 3.561], [-2.518, 2.518, 3.561], [-2.518, 5.036, 3.561], [0.0, 0.0, 3.561], [-0.007, 1.254, 4.44], [-0.002, 6.29, 4.439], [-2.518, 3.785, 4.456], [-0.005, 3.783, 4.45], [-2.529, 6.293, 4.462], [-1.274, 1.246, 5.326], [-3.79, 3.778, 5.323], [-1.258, 6.293, 5.333], [-1.234, 3.781, 5.349], [1.236, 3.779, 5.367], [-3.796, 2.52, 6.181], [-1.25, 2.502, 6.182], [1.246, 2.512, 6.243], [-1.248, 5.064, 6.254], [1.255, 5.029, 6.27], [-2.538, 2.587, 7.018], [-0.006, 2.347, 7.089], [-2.514, 5.037, 7.114], [-2.51, 7.495, 7.138], [0.018, 5.223, 7.234], [-2.416, 3.782, 7.857], [-2.47, 1.504, 7.905], [0.017, 1.167, 7.922], [-2.49, 6.253, 7.984], [-0.175, 4.499, 8.481], [-0.908, 2.716, 8.931], [-1.061, 6.018, 9.506], [-3.554, 3.65, 9.544], [1.353, 4.049, 9.737], [-1.824, 1.178, 11.546], [-0.543, 3.678, 11.605], [-4.399, 2.444, 11.716], [-3.056, 4.939, 11.794], [0.033, 1.841, 13.529], [-1.11, 5.575, 13.49], [1.32, 4.356, 13.61], [-2.398, 3.006, 13.558], [-0.55, 3.692, 15.491], [-4.304, 2.43, 15.51], [-3.06, 4.934, 15.468], [-1.799, 1.18, 15.533], [0.104, 1.855, 17.509], [-1.236, 5.546, 17.468], [1.318, 4.276, 17.391], [-2.39, 3.104, 17.444]]}, "structure_relaxed_in_r2scan": {"lattice_angstrom": [[2.518, 5.035, 0.0], [-5.035, 2.518, 0.0], [-1.981, 0.41, 30.836]], "species": ["Pt", "Pt", "Pt", "Pt", "Pt", "Pt", "Ti", "Ti", "N", "N", "N", "N", "N", "C", "C", "C", "C", "C", "C", "C", "C", "C", "C", "C", "C", "C", "C", "C", "C", "C", "C", "C", "C", "C", "C", "C", "C", "C", "C", "C", "C", "C", "C", "C", "C", "C", "C", "C", "C", "C", "C", "C", "C", "C", "C", "C", "C", "C", "C", "C", "C", "C", "C", "C", "C", "C", "C", "C", "C", "C", "C", "C", "C", "C", "C", "C", "C", "C", "C", "C", "C", "C", "C", "C", "C", "C", "C", "C", "C", "C", "C", "C", "C", "C", "C", "C", "C", "C", "N", "N", "N", "N", "N", "Ti", "Ti", "Pt", "Pt", "Pt", "Pt", "Pt", "Pt", "Ti", "Ti", "Pt", "Pt", "Pt", "Pt", "Pt", "Pt", "Ti", "Ti", "Pt", "Pt"], "cartesian_positions_angstrom": [[-2.358, 1.978, -11.754], [0.121, 0.644, -11.716], [-1.088, 4.474, -11.64], [1.399, 3.206, -11.585], [-1.561, 6.359, -9.78], [-1.141, 1.395, -9.493], [-3.507, 3.992, -9.535], [-0.216, 4.125, -8.937], [-1.99, 4.846, -8.497], [-3.742, 2.549, -7.999], [1.365, 5.063, -7.924], [1.015, 2.581, -7.906], [-1.259, 2.608, -7.863], [-2.703, 5.05, -7.252], [-4.969, 2.522, -7.144], [-2.525, 2.524, -7.126], [0.165, 5.03, -7.103], [-0.068, 2.5, -7.016], [-2.505, 6.284, -6.28], [-2.553, 3.796, -6.262], [-2.51, 1.247, -6.252], [0.017, 3.791, -6.183], [-0.003, 1.242, -6.19], [-1.254, 6.276, -5.37], [-1.267, 3.807, -5.352], [1.274, 3.765, -5.331], [-3.78, 3.782, -5.332], [-1.26, 1.252, -5.326], [-3.775, 2.513, -4.462], [-1.266, 5.038, -4.454], [-1.264, 2.524, -4.452], [-3.768, 5.035, -4.438], [1.259, 5.032, -4.444], [0.0, 5.036, -3.561], [-2.518, 2.518, -3.561], [-2.518, 5.036, -3.561], [0.0, 0.0, -3.561], [0.0, 2.518, -3.561], [0.0, 6.294, -2.67], [-2.518, 3.777, -2.67], [-2.518, 6.294, -2.67], [0.0, 1.259, -2.67], [0.0, 3.777, -2.67], [1.259, 3.777, -1.78], [-1.259, 1.259, -1.78], [-1.259, 3.777, -1.78], [-1.259, 6.294, -1.78], [-3.777, 3.777, -1.78], [1.259, 5.036, -0.89], [-1.259, 2.518, -0.89], [-1.259, 5.036, -0.89], [-3.777, 2.518, -0.89], [1.259, 2.518, -0.89], [-2.518, 5.036, 0.0], [0.0, 0.0, 0.0], [0.0, 2.518, 0.0], [0.0, 5.036, 0.0], [-2.518, 2.518, 0.0], [-2.518, 6.294, 0.89], [0.0, 1.259, 0.89], [0.0, 3.777, 0.89], [-2.518, 1.259, 0.89], [-2.518, 3.777, 0.89], [-1.259, 3.777, 1.78], [-1.259, 6.294, 1.78], [-3.777, 3.777, 1.78], [1.259, 3.777, 1.78], [-1.259, 1.259, 1.78], [-1.259, 5.036, 2.67], [-3.777, 2.518, 2.67], [1.259, 2.518, 2.67], [1.259, 5.036, 2.67], [-1.259, 2.518, 2.67], [0.0, 2.518, 3.561], [0.0, 5.036, 3.561], [-2.518, 2.518, 3.561], [-2.518, 5.036, 3.561], [0.0, 0.0, 3.561], [-0.008, 1.258, 4.44], [-0.008, 6.285, 4.44], [-2.517, 3.782, 4.456], [0.01, 3.784, 4.454], [-2.523, 6.293, 4.459], [-1.273, 1.249, 5.327], [-3.792, 3.784, 5.326], [-1.259, 6.3, 5.334], [-1.226, 3.791, 5.345], [1.246, 3.771, 5.372], [-3.797, 2.526, 6.188], [-1.25, 2.506, 6.178], [1.246, 2.512, 6.255], [-1.24, 5.072, 6.261], [1.243, 5.027, 6.274], [-2.539, 2.598, 7.013], [-0.012, 2.357, 7.1], [-2.511, 5.051, 7.124], [-2.52, 7.494, 7.14], [0.013, 5.225, 7.252], [-2.429, 3.787, 7.862], [-2.458, 1.512, 7.901], [0.026, 1.159, 7.923], [-2.488, 6.269, 7.997], [-0.192, 4.513, 8.497], [-0.914, 2.74, 8.935], [-1.046, 6.032, 9.532], [-3.643, 3.67, 9.492], [1.321, 4.081, 9.779], [-1.824, 1.13, 11.576], [-0.556, 3.616, 11.647], [-4.387, 2.404, 11.708], [-3.052, 4.884, 11.756], [0.062, 1.764, 13.497], [-1.156, 5.517, 13.417], [1.321, 4.279, 13.565], [-2.435, 2.966, 13.518], [-0.564, 3.625, 15.406], [-4.329, 2.369, 15.424], [-3.074, 4.877, 15.409], [-1.818, 1.112, 15.43], [0.069, 1.764, 17.417], [-1.221, 5.511, 17.338], [1.311, 4.238, 17.268], [-2.428, 3.016, 17.316]]}}], "notes_on_the_results": {"notes": ["the search could add or remove atoms at the chemical potentials given, as if from a reservoir, and the interface energy includes what that gained; had the two crystals been their only source, with pure elements left over, the same cells would give 3.93 J/m², or less if those elements reacted in turn"]}, "run_times": ["structure search with the learned potential PET-MAD (123 atoms): 722 s on 16 vCPUs (Intel Xeon).", "r²SCAN relaxation in our DFT code (123 atoms): 124 s on 16 vCPUs (Intel Xeon).", "r²SCAN single point in our DFT code (123 atoms): 325 s on 16 vCPUs (Intel Xeon)."]}